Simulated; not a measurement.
{"molecule": "In(OMe)2", "what": "The cross section and rate for the ionisation of dimethoxoindium by electrons, with its polarisability, in the gas", "formula": "C2H6InO2", "ligands": {"OMe": "methoxo"}, "about": "Each species is calculated as one molecule in vacuum, in its lowest form found. Molecules are chosen to fill series, and some have never been made.", "series": ["The ions of M(OMe)2, in the gas", "The ions of In(OMe)X, in the gas", "The ions of InX2, in the gas", "The ions of InH₂₋ₙ(OMe)ₙ, in the gas", "The ions of InMe₂₋ₙ(OMe)ₙ, in the gas", "The ions of InCl₂₋ₙ(OMe)ₙ, in the gas", "The ions of In(OMe)ₙ, in the gas"], "method": {"structure": "The lowest form found of the neutral, a doublet, from starts that the learned potential OrbMol-v2 proposed. It was relaxed in ωB97X-D3(BJ), in PySCF.", "cross_section": "The binary-encounter-Bethe (BEB) model of Kim and Rudd (Phys. Rev. A 50, 3954), a formula with no fitted constant, on the binding and kinetic energies of Hartree–Fock orbitals from PySCF 2.15.1. Those are in def2-TZVP. The level with the largest share (98%) of the orbital that ωB97X-D3(BJ)'s ion lacks is moved to ωB97M-V's vertical ionisation energy, as is any that lies above that, and the others keep Hartree–Fock's energies, which are often too deep. The rates depend strongly on those levels, so they're rougher than the peak. It's the total over all the ions that a collision gives, but leaves out excitation followed by autoionisation. Orbitals of like energies are listed together. Atoms beyond Ne have that basis uncontracted, and SBKJC core potentials, after Huo and Kim (Chem. Phys. Lett. 319, 576). Ionisation from those cores is left out.", "on_G₀W₀'s_levels": "The same sum, on ωB97X-D3(BJ)'s orbitals in that basis, with their binding energies from PySCF's G₀W₀ (density-fitted, by analytic continuation), and with no level moved. Each estimates a band of the photoelectron spectrum, without spin–orbit coupling, though beyond about 20 eV a real band often breaks up into satellites. Levels that DFT puts deeper than 40 eV only keep DFT's energies, and are marked so. A level's make-up is Löwdin's, in the free atoms' orbitals. Each spin has levels of its own, which only roughly stand for the ion's multiplets.", "dipole_and_polarisability": "ωB97M-V without its VV10 term, in PySCF, with all electrons in x2c-TZVPPall and diffuse functions. The polarisability is the electronic part alone, from the dipole in small static fields."}, "checks_against_measurements": ["On 13 measured peak cross sections of main-group molecules (etchants, CO2 and halides of Si, Ga, Ge and Sn), BEB on Hartree–Fock's levels is off by a mean of 1.54 Å² (20.6%), and it misses the limits that were set beforehand (20% in values, 50% in their differences, and 85% of those with the right sign). Its mean signed error is -9.8%, and its largest is 3.71 Å². Its differences between related molecules are 38% off, and 10 of the 11 that are clearly not zero have the right sign. On those 13, BEB on G₀W₀'s levels is off by 22.7%, and misses the limits too. On 7 more (alcohols, oxides of nitrogen and C2H2), which are too few to judge, the two are off by 12.5% and 20.6%, or 16.1% and 19.5% with a rough value for SiMe4.", "The rates, and the cross sections away from the peak, aren't checked.", "On 240 measured photoelectron bands up to 20 eV, of 50 small closed-shell molecules with no metal (matched in order), G₀W₀ is off by a mean of 0.24 eV (1.6%) and at most 1.0 eV, which passes the limit of 3% that was set beforehand. On 58 measured first bands of closed shells, many with heavy atoms, G₀W₀ is off by a mean of 0.15 eV (1.3%) and at most 0.5 eV, which passes the limit of 3% that was set beforehand. Radicals' aren't checked.", "On 16 measured polarisabilities (of hydrides, halides, three metallocenes and OsO4), ωB97M-V is off by a mean of 0.31 Å³ (3.6%), which passes the limit of 6% that was set beforehand, as do its trends. It had no case like this one, so this counts as unchecked."], "vertical_ionisation_energy_eV": {"ωB97M-V": 8.31, "PBE0-D3(BJ)": 8.17, "r²SCAN-D4": 8.08, "B2GP-PLYP-D3(BJ)": 8.11, "CCSD(T)": 8.1}, "Hartree–Fock_orbitals_[binding_eV,kinetic_eV,electrons]": [[9.0, 31.8, 1, "moved to the ionisation energy"], [10.8, 52.2, 1], [11.2, 55.0, 2], [11.6, 50.3, 3], [11.9, 51.9, 1], [12.6, 42.9, 1], [15.1, 55.7, 2], [15.8, 42.3, 2], [16.3, 32.6, 5], [16.6, 37.5, 2], [17.3, 40.3, 1], [24.1, 45.9, 4], [28.3, 120.3, 10], [35.2, 70.0, 4], [97.7, 89.6, 6], [145.0, 59.7, 2], [306.4, 436.0, 4], [558.3, 794.5, 4]], "BEB_cross_section_Å²": {"10 eV": 0.178, "12 eV": 0.53, "15 eV": 1.62, "20 eV": 3.99, "30 eV": 7.7, "50 eV": 11.3, "70 eV": 12.4, "100 eV": 12.5, "200 eV": 10.5, "500 eV": 6.49, "1000 eV": 4.03}, "its_peak": {"eV": 85, "Å²": 12.6}, "BEB_rate_coefficient_for_Maxwellian_electrons_m³_per_s": {"kT = 2 eV": {"value": 3.2e-16, "with_the_methods'_highest_and_lowest_ionisation_energies": [3.2e-16, 3.5e-16]}, "kT = 3 eV": {"value": 2.4e-15, "with_the_methods'_highest_and_lowest_ionisation_energies": [2.4e-15, 2.5e-15]}, "kT = 5 eV": {"value": 1.5e-14, "with_the_methods'_highest_and_lowest_ionisation_energies": [1.5e-14, 1.5e-14]}, "kT = 10 eV": {"value": 7.9e-14, "with_the_methods'_highest_and_lowest_ionisation_energies": [7.9e-14, 8e-14]}}, "on_G₀W₀'s_levels": {"G₀W₀_levels_[binding_eV,kinetic_eV,electrons,make-up]": [[8.4, 40.4, 1, "40% In 5s, 36% O 2p"], [9.8, 57.1, 3, "76% O 2p"], [10.2, 53.2, 2, "70% O 2p"], [10.6, 55.2, 1, "67% O 2p"], [10.7, 47.4, 1, "49% O 2p"], [11.5, 43.2, 1, "38% O 2p, 21% In 5s"], [13.9, 58.2, 2, "58% O 2p, 22% C 2p"], [14.7, 39.8, 2, "40% C 2p, 32% O 2p"], [15.1, 31.8, 5, "51% C 2p, 26% H 1s"], [15.3, 36.0, 1, "45% C 2p, 28% O 2p"], [15.7, 40.6, 2, "42% O 2p, 27% C 2p"], [21.4, 53.0, 2, "32% H 1s, 32% C 2s"], [21.7, 47.0, 2, "34% C 2s, 31% H 1s"], [24.7, 117.7, 10, "95% In 4d"], [29.8, 70.3, 4, "64% O 2s"], [85.2, 89.8, 6, "100% In 4p", "DFT's"], [128.3, 60.5, 2, "100% In 4s", "DFT's"], [280.4, 435.6, 4, "99% C 1s", "DFT's"], [522.2, 793.9, 4, "100% O 1s", "DFT's"]], "BEB_cross_section_Å²": {"10 eV": 0.169, "12 eV": 0.927, "15 eV": 2.26, "20 eV": 5.19, "30 eV": 9.44, "50 eV": 13.4, "70 eV": 14.5, "100 eV": 14.4, "200 eV": 12.0, "500 eV": 7.34, "1000 eV": 4.54}, "its_peak": {"eV": 82, "Å²": 14.6}, "BEB_rate_coefficient_for_Maxwellian_electrons_m³_per_s": {"kT = 2 eV": 4.6e-16, "kT = 3 eV": 3.3e-15, "kT = 5 eV": 2e-14, "kT = 10 eV": 9.8e-14}, "agreement": "Its first level, at 8.37 eV, is 1% above ωB97M-V's vertical ionisation energy. Its peak is 16% above that on Hartree–Fock's levels, and its rate at kT = 3 eV is 38% above theirs."}, "in_ωB97M-V": {"dipole_moment_D": 2.87, "mean_polarisability_Å³": 12.4}, "atoms_in_ωB97X-D3(BJ)_Å": "In 0.000 0.000 0.000; C 1.171 -1.675 -2.243; O 0.388 -0.561 -1.881; H 1.197 -1.733 -3.337; H 2.206 -1.596 -1.888; H 0.755 -2.620 -1.869; C -1.584 2.274 1.237; O -1.145 1.640 0.058; H -2.210 1.619 1.858; H -0.753 2.636 1.855; H -2.190 3.141 0.953", "run_times": ["ωB97X-D3(BJ) relaxations of a neutral species, with its vibrations, and its single points in four functionals and with spin–orbit coupling, and its ions at that structure, its Hartree–Fock orbitals and its dipole in small fields, in PySCF (11 atoms): 499 s on 8 vCPUs (Intel Xeon).", "ωB97X-D3(BJ) single points of a neutral and its cation, with the neutral's Hartree–Fock orbitals and G0W0 levels, in PySCF (11 atoms): 55 s on 4 vCPUs (AMD EPYC)."]}